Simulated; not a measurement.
{"formula": "BaSrMg6", "space_group": "Amm2", "property": "optical response and colour of a metal", "method": {"name": "r²SCAN", "program": "dft", "known_error": "In our tests on 21 metals, its reflectance near 633 nm missed the measured one by 4 percentage points in the median, but by 19 to 28 in copper, TiN and AuAl₂, and in an earlier test by 38 in VN."}, "notes": ["The spectrum is that of independent particles, without local fields or spin–orbit coupling. The free electrons' damping isn't calculated, but taken as 0.1 eV. The transitions between bands are smeared by 0.1 eV, and their lifetimes, which would smooth peaks and dips, are left out.", "A reflectance is a flat surface's at normal incidence, and the colour is that of its mirror reflection in daylight. They and ε are means over polarisations. The film is free-standing and has that mean ε, and the sunlight is AM1.5G. The sphere is far smaller than the wavelength, and a value for a range is a mean over photon energy.", "The lowest plasmon is taken as the first energy at which ε₁ rises through zero with an ε₂ under 2, or under 5 if that zero is sharp. The strongest peak of energy loss can lie far higher. Over 8 eV ε₁ often grazes zero, so the plasmon can be many eV wide, and another zero could have counted. Its energy hasn't been tested against measurement."], "caution": "The crystal's structure or ground state is in some doubt; see the notes after the results.", "structure": {"cell": {"a": 5.299, "b": 7.768, "c": 12.461}, "sites": [["Ba", "2a", 0, 0, 0], ["Sr", "2b", 0.5, 0, 0.3015], ["Mg", "2a", 0, 0, 0.498], ["Mg", "2b", 0.5, 0, 0.8], ["Mg", "4d", 0, 0.1994, 0.7284], ["Mg", "4e", 0.5, 0.1997, 0.5716]], "relaxed_in": "r²SCAN", "starting_structure": "a calculated one from the Alexandria database"}, "values": {"unscreened_plasma_energy_of_free_electrons_eV": 3.4, "least_unscreened_plasma_energy_over_polarisations_eV": 3.3, "polarisation_of_plasmon_and_onset": "none, as they are those of the mean ε", "lowest_plasmon_eV": 9.23, "interband_onset_eV": null, "reflectance_percent": {"450 nm": 67, "550 nm": 68, "633 nm": 79, "650 nm": 79}, "permittivity_at_633_nm": {"ε1": -13, "ε2": 7.4}, "interband_ε2": {"0.5 eV": 93, "0.75 eV": 51, "1 eV": 37, "1.25 eV": 26, "1.5 eV": 17, "2 eV": 6.8, "3 eV": 4.6, "5 eV": 1.9}, "plasmonic_quality_−ε1/ε2_at_633_nm": 1.8, "colour_CIELAB": {"L*": 87, "a*": 5, "b*": 4, "C*": 6}, "sunlight_absorbed_by_an_opaque_piece_percent": 25, "daylight_through_a_10_nm_film_percent": 44, "width_of_hyperbolic_range_eV": 0.0, "absorption_of_a_small_sphere_in_water_um2_per_um3": {"400 to 700 nm": 31, "700 to 1350 nm": 3.6}, "mean_interband_ε2_from_800_to_2500_nm": 40}, "ground_state": {"method": "r²SCAN", "program": "dft", "energy_above_hull_meV_per_atom": 110, "magnetic_order": "none"}, "notes_on_the_results": {"notes": ["The free electrons' plasma energy is 3.40 eV (3.6 along a, 3.3 along b and 3.3 along c). With the transitions between bands, the lowest plasmon lies at 9.23 eV, where the mean ε₁ rises through zero and ε₂, with the free electrons' part, is 0.20.", "The mean ε₂ of the transitions between bands is already over 1 at 0.3 eV, the lowest energy that is looked at, so no onset is given. A clear window, in which it stays under 1 just above the plasmon, is looked for only where the plasmon lies under 5 eV.", "At 633 nm, depending on the polarisation, it reflects 81% along a, 76% along b and 79% along c, a contrast of 4 points by the unrounded values.", "The absorption of a small sphere of it in water has no strong, clear peak between 0.5 and 5 eV, but rises to 225 μm² per μm³ by 5 eV. The sphere's plasmon needs ε₁ near −3.5 and a small ε₂.", "The remaining notes are on the crystal's structure and ground state.", "Learned potentials relaxed some other structures of this formula and put them higher, and DFT didn't calculate them, so one may still be lower."]}, "run_times": {"this_property": ["r²SCAN single point with independent-particle optics (8 atoms, 252 k-points, 63-point k-mesh for the optics, 121 bands, k·p interpolation between the k-points): 2.1 min on 4 vCPUs (Intel Xeon)."]}}